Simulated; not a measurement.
{"material": "amorphous Ga₀.₇Al₀.₃O₁.₀₉N₀.₂₇ on GaN", "family": "amorphous insulators on GaN and silicon carbide", "design": {"channel": "GaN", "host": "Ga", "guest": "Al", "share": 0.3, "nitrogen": 0.2}, "what": "one periodic stack of amorphous Ga₀.₇Al₀.₃O₁.₀₉N₀.₂₇ and GaN(0001), with two interfaces", "formula": "Al17Ga160H18N137O69", "method": "Quenched from the melt with the learned potential PET-MAD, and partly relaxed in r²SCAN with the channel's inner planes held. The barriers use this stack's line-up, HSE06 edges for the channel, and dielectric-dependent PBE0 edges for the vibrating glass. The channel is two mirrored halves, whose backs are capped with hydrogen and face each other across a gap.", "check_against_measurements": {"summary": "Barriers for holes were compared with 18 photoemission values from three groups, mostly of simple oxides on GaN. A change of insulator within one group's values was 0.63 eV off, against 1.03 eV for predicting no change, but among the metal oxides alone it was hardly better than predicting no change. Barriers for electrons failed the same check (1.6 eV off, no better than no change), and oxynitrides, the interface's own dipole and the other properties are unchecked.", "properties": {"barrier for holes": {"bar": "missed, with an error in a change of 0.63 eV, where 0.5 was allowed and predicting no change gives 1.03", "least_change_taken_as_resolved": "0.65 eV"}}, "failed": {"barrier for electrons": "an error in a change of 1.63 eV, against a bar of 0.50 and 1.60 for predicting no change"}}, "known_limit": "Against 12 measured cases on GaN and SiC, ten of this method's conduction edges were within about 0.8 eV, as often high as low. MgO's was about 3 eV too low, and that of an oxide of Al and Ti 1.5 eV too high. So a change in the barrier for electrons between insulators was no better than predicting none.", "caveats": ["By our own rule, a cell is partly crystallised if its cations' strongest Bragg peak is over half a perfect crystal's. Glassy ones have 0.15 to 0.4 of it, and some lie between.", "The hybrid's gaps of these glasses can miss those of real films by about 2 eV either way. Silica's is 9.9 eV against a measured 8.9 (Afanas'ev and Stesmans, 2000), and MgO's barriers on GaN are 2.3 eV for holes and 0.1 for electrons, against a measured 1.2 and 2.8 (Supardan and colleagues, 2019)."], "against_photoemission": "This very pair wasn't compared. In the check's Ga₂O₃ on GaN, the insulator's conduction edge over the channel's valence edge is 0.38 eV below one group's measured value, and the barrier for holes is within 0.1 eV of one group's measured value. Nitrogen moves the valence edge, and this design may miss by another amount.", "quench_ps": 14.1, "partly_crystallised": false, "strongest_bragg_peak_of_the_cations": 0.31, "barriers_ev": {"electrons": 0.217, "holes": 0.971}, "r2scan_gap_at_one_k_point_ev": 1.781, "largest_force_left_ev_angstrom": 0.053, "structure_from_learned_potential": {"lattice_angstrom": [[9.567, 5.524, 0.0], [-9.567, 5.524, 0.0], [0.0, 0.0, 48.313]], "sites_fractional": [["Ga", 0.008, 0.4977, 0.5812], ["Ga", 0.175, 0.8303, 0.5806], ["Ga", 0.009, 0.9991, 0.5795], ["Ga", 0.1768, 0.333, 0.5811], ["Ga", 0.3411, 0.664, 0.5797], ["Ga", 0.3426, 0.1651, 0.5817], ["Ga", 0.5068, 0.4973, 0.5782], ["Ga", 0.6742, 0.833, 0.5805], ["Ga", 0.5112, 0.9996, 0.5843], ["Ga", 0.6774, 0.3342, 0.5789], ["Ga", 0.84, 0.6655, 0.5816], ["Ga", 0.8398, 0.1647, 0.5814], ["N", 0.1736, 0.6642, 0.5672], ["N", 0.343, 0.9968, 0.5689], ["N", 0.175, 0.1663, 0.5671], ["N", 0.3398, 0.4983, 0.5665], ["N", 0.5067, 0.8322, 0.568], ["N", 0.5082, 0.3311, 0.5665], ["N", 0.6747, 0.6672, 0.5673], ["N", 0.8408, 0.9997, 0.5677], ["N", 0.6742, 0.165, 0.5678], ["N", 0.8437, 0.5023, 0.5672], ["N", 0.0073, 0.8306, 0.5675], ["N", 0.0063, 0.3301, 0.5679], ["Ga", 0.1671, 0.6662, 0.527], ["Ga", 0.3351, 0.9998, 0.528], ["Ga", 0.1682, 0.1671, 0.5271], ["Ga", 0.3334, 0.4995, 0.5265], ["Ga", 0.5008, 0.8338, 0.5275], ["Ga", 0.5005, 0.3323, 0.5267], ["Ga", 0.6681, 0.6672, 0.5269], ["Ga", 0.8343, 0.0003, 0.5271], ["Ga", 0.6672, 0.1656, 0.5274], ["Ga", 0.8349, 0.5008, 0.527], ["Ga", 0.0007, 0.8325, 0.5271], ["Ga", 0.0006, 0.3328, 0.5274], ["N", 0.0, 0.5, 0.5137], ["N", 0.1667, 0.8333, 0.5137], ["N", 0.0, 0.0, 0.5137], ["N", 0.1667, 0.3333, 0.5137], ["N", 0.3333, 0.6667, 0.5137], ["N", 0.3333, 0.1667, 0.5137], ["N", 0.5, 0.5, 0.5137], ["N", 0.6667, 0.8333, 0.5137], ["N", 0.5, 0.0, 0.5137], ["N", 0.6667, 0.3333, 0.5137], ["N", 0.8333, 0.6667, 0.5137], ["N", 0.8333, 0.1667, 0.5137], ["Ga", 0.0, 0.5, 0.4732], ["Ga", 0.1667, 0.8333, 0.4732], ["Ga", 0.0, 0.0, 0.4732], ["Ga", 0.1667, 0.3333, 0.4732], ["Ga", 0.3333, 0.6667, 0.4732], ["Ga", 0.3333, 0.1667, 0.4732], ["Ga", 0.5, 0.5, 0.4732], ["Ga", 0.6667, 0.8333, 0.4732], ["Ga", 0.5, 0.0, 0.4732], ["Ga", 0.6667, 0.3333, 0.4732], ["Ga", 0.8333, 0.6667, 0.4732], ["Ga", 0.8333, 0.1667, 0.4732], ["N", 0.1667, 0.6667, 0.46], ["N", 0.3333, 1.0, 0.46], ["N", 0.1667, 0.1667, 0.46], ["N", 0.3333, 0.5, 0.46], ["N", 0.5, 0.8333, 0.46], ["N", 0.5, 0.3333, 0.46], ["N", 0.6667, 0.6667, 0.46], ["N", 0.8333, 1.0, 0.46], ["N", 0.6667, 0.1667, 0.46], ["N", 0.8333, 0.5, 0.46], ["N", 0.0, 0.8333, 0.46], ["N", 1.0, 0.3333, 0.46], ["Ga", 0.1667, 0.6667, 0.4195], ["Ga", 0.3333, 1.0, 0.4195], ["Ga", 0.1667, 0.1667, 0.4195], ["Ga", 0.3333, 0.5, 0.4195], ["Ga", 0.5, 0.8333, 0.4195], ["Ga", 0.5, 0.3333, 0.4195], ["Ga", 0.6667, 0.6667, 0.4195], ["Ga", 0.8333, 1.0, 0.4195], ["Ga", 0.6667, 0.1667, 0.4195], ["Ga", 0.8333, 0.5, 0.4195], ["Ga", 0.0, 0.8333, 0.4195], ["Ga", 1.0, 0.3333, 0.4195], ["N", 0.0, 0.5, 0.4062], ["N", 0.1667, 0.8333, 0.4062], ["N", 0.0, 0.0, 0.4062], ["N", 0.1667, 0.3333, 0.4062], ["N", 0.3333, 0.6667, 0.4062], ["N", 0.3333, 0.1667, 0.4062], ["N", 0.5, 0.5, 0.4062], ["N", 0.6667, 0.8333, 0.4062], ["N", 0.5, 0.0, 0.4062], ["N", 0.6667, 0.3333, 0.4062], ["N", 0.8333, 0.6667, 0.4062], ["N", 0.8333, 0.1667, 0.4062], ["Ga", 0.0, 0.5, 0.3657], ["Ga", 0.1667, 0.8333, 0.3657], ["Ga", 0.0, 0.0, 0.3657], ["Ga", 0.1667, 0.3333, 0.3657], ["Ga", 0.3333, 0.6667, 0.3657], ["Ga", 0.3333, 0.1667, 0.3657], ["Ga", 0.5, 0.5, 0.3657], ["Ga", 0.6667, 0.8333, 0.3657], ["Ga", 0.5, 0.0, 0.3657], ["Ga", 0.6667, 0.3333, 0.3657], ["Ga", 0.8333, 0.6667, 0.3657], ["Ga", 0.8333, 0.1667, 0.3657], ["N", 0.1667, 0.6667, 0.3525], ["N", 0.3333, 1.0, 0.3525], ["N", 0.1667, 0.1667, 0.3525], ["N", 0.3333, 0.5, 0.3525], ["N", 0.5, 0.8333, 0.3525], ["N", 0.5, 0.3333, 0.3525], ["N", 0.6667, 0.6667, 0.3525], ["N", 0.8333, 1.0, 0.3525], ["N", 0.6667, 0.1667, 0.3525], ["N", 0.8333, 0.5, 0.3525], ["N", 0.0, 0.8333, 0.3525], ["N", 1.0, 0.3333, 0.3525], ["H", 0.3333, 1.0, 0.3314], ["H", 0.1667, 0.1667, 0.3314], ["H", 0.3333, 0.5, 0.3314], ["H", 0.5, 0.8333, 0.3314], ["H", 0.6667, 0.6667, 0.3314], ["H", 0.6667, 0.1667, 0.3314], ["H", 0.8333, 0.5, 0.3314], ["H", 0.0, 0.8333, 0.3314], ["H", 1.0, 0.3333, 0.3314], ["Ga", 0.005, 0.5022, 0.9976], ["Ga", 0.1649, 0.8339, 0.0019], ["Ga", 0.9992, 0.0031, 0.0024], ["Ga", 0.1707, 0.3387, 0.9968], ["Ga", 0.3365, 0.6679, 0.9997], ["Ga", 0.3344, 0.1685, 0.0018], ["Ga", 0.5011, 0.5009, 0.9974], ["Ga", 0.667, 0.8327, 0.0021], ["Ga", 0.4995, 0.0025, 0.0007], ["Ga", 0.6706, 0.3387, 0.0015], ["Ga", 0.8353, 0.6671, 0.0012], ["Ga", 0.8322, 0.1679, 0.0011], ["N", 0.1698, 0.6693, 0.013], ["N", 0.3331, 0.0004, 0.0141], ["N", 0.1669, 0.1712, 0.0127], ["N", 0.3341, 0.5005, 0.0131], ["N", 0.5008, 0.8366, 0.0132], ["N", 0.502, 0.3359, 0.0133], ["N", 0.6674, 0.6653, 0.0133], ["N", 0.8322, 0.0017, 0.0143], ["N", 0.6659, 0.1681, 0.0137], ["N", 0.8392, 0.5028, 0.0137], ["N", 0.9998, 0.8361, 0.0144], ["N", 0.0024, 0.3333, 0.012], ["Ga", 0.167, 0.6662, 0.0534], ["Ga", 0.3335, 1.0, 0.0542], ["Ga", 0.1669, 0.1685, 0.0536], ["Ga", 0.3334, 0.4995, 0.0531], ["Ga", 0.4994, 0.8333, 0.0538], ["Ga", 0.5007, 0.3348, 0.0536], ["Ga", 0.6661, 0.6653, 0.0536], ["Ga", 0.833, 0.0004, 0.0544], ["Ga", 0.6665, 0.1669, 0.054], ["Ga", 0.8351, 0.5005, 0.0537], ["Ga", 0.9997, 0.8333, 0.0544], ["Ga", 0.0015, 0.3341, 0.0529], ["N", 0.0, 0.5, 0.067], ["N", 0.1667, 0.8333, 0.067], ["N", 0.0, 0.0, 0.067], ["N", 0.1667, 0.3333, 0.067], ["N", 0.3333, 0.6667, 0.067], ["N", 0.3333, 0.1667, 0.067], ["N", 0.5, 0.5, 0.067], ["N", 0.6667, 0.8333, 0.067], ["N", 0.5, 0.0, 0.067], ["N", 0.6667, 0.3333, 0.067], ["N", 0.8333, 0.6667, 0.067], ["N", 0.8333, 0.1667, 0.067], ["Ga", 0.0, 0.5, 0.1075], ["Ga", 0.1667, 0.8333, 0.1075], ["Ga", 0.0, 0.0, 0.1075], ["Ga", 0.1667, 0.3333, 0.1075], ["Ga", 0.3333, 0.6667, 0.1075], ["Ga", 0.3333, 0.1667, 0.1075], ["Ga", 0.5, 0.5, 0.1075], ["Ga", 0.6667, 0.8333, 0.1075], ["Ga", 0.5, 0.0, 0.1075], ["Ga", 0.6667, 0.3333, 0.1075], ["Ga", 0.8333, 0.6667, 0.1075], ["Ga", 0.8333, 0.1667, 0.1075], ["N", 0.1667, 0.6667, 0.1208], ["N", 0.3333, 1.0, 0.1208], ["N", 0.1667, 0.1667, 0.1208], ["N", 0.3333, 0.5, 0.1208], ["N", 0.5, 0.8333, 0.1208], ["N", 0.5, 0.3333, 0.1208], ["N", 0.6667, 0.6667, 0.1208], ["N", 0.8333, 1.0, 0.1208], ["N", 0.6667, 0.1667, 0.1208], ["N", 0.8333, 0.5, 0.1208], ["N", 0.0, 0.8333, 0.1208], ["N", 1.0, 0.3333, 0.1208], ["Ga", 0.1667, 0.6667, 0.1613], ["Ga", 0.3333, 1.0, 0.1613], ["Ga", 0.1667, 0.1667, 0.1613], ["Ga", 0.3333, 0.5, 0.1613], ["Ga", 0.5, 0.8333, 0.1613], ["Ga", 0.5, 0.3333, 0.1613], ["Ga", 0.6667, 0.6667, 0.1613], ["Ga", 0.8333, 1.0, 0.1613], ["Ga", 0.6667, 0.1667, 0.1613], ["Ga", 0.8333, 0.5, 0.1613], ["Ga", 0.0, 0.8333, 0.1613], ["Ga", 1.0, 0.3333, 0.1613], ["N", 0.0, 0.5, 0.1745], ["N", 0.1667, 0.8333, 0.1745], ["N", 0.0, 0.0, 0.1745], ["N", 0.1667, 0.3333, 0.1745], ["N", 0.3333, 0.6667, 0.1745], ["N", 0.3333, 0.1667, 0.1745], ["N", 0.5, 0.5, 0.1745], ["N", 0.6667, 0.8333, 0.1745], ["N", 0.5, 0.0, 0.1745], ["N", 0.6667, 0.3333, 0.1745], ["N", 0.8333, 0.6667, 0.1745], ["N", 0.8333, 0.1667, 0.1745], ["Ga", 0.0, 0.5, 0.215], ["Ga", 0.1667, 0.8333, 0.215], ["Ga", 0.0, 0.0, 0.215], ["Ga", 0.1667, 0.3333, 0.215], ["Ga", 0.3333, 0.6667, 0.215], ["Ga", 0.3333, 0.1667, 0.215], ["Ga", 0.5, 0.5, 0.215], ["Ga", 0.6667, 0.8333, 0.215], ["Ga", 0.5, 0.0, 0.215], ["Ga", 0.6667, 0.3333, 0.215], ["Ga", 0.8333, 0.6667, 0.215], ["Ga", 0.8333, 0.1667, 0.215], ["N", 0.1667, 0.6667, 0.2283], ["N", 0.3333, 1.0, 0.2283], ["N", 0.1667, 0.1667, 0.2283], ["N", 0.3333, 0.5, 0.2283], ["N", 0.5, 0.8333, 0.2283], ["N", 0.5, 0.3333, 0.2283], ["N", 0.6667, 0.6667, 0.2283], ["N", 0.8333, 1.0, 0.2283], ["N", 0.6667, 0.1667, 0.2283], ["N", 0.8333, 0.5, 0.2283], ["N", 0.0, 0.8333, 0.2283], ["N", 1.0, 0.3333, 0.2283], ["H", 0.3333, 1.0, 0.2494], ["H", 0.1667, 0.1667, 0.2494], ["H", 0.3333, 0.5, 0.2494], ["H", 0.5, 0.8333, 0.2494], ["H", 0.6667, 0.6667, 0.2494], ["H", 0.6667, 0.1667, 0.2494], ["H", 0.8333, 0.5, 0.2494], ["H", 0.0, 0.8333, 0.2494], ["H", 1.0, 0.3333, 0.2494], ["Ga", 0.873, 0.6887, 0.8945], ["N", 0.7939, 0.7827, 0.8733], ["O", 0.329, 0.1638, 0.9634], ["O", 0.3074, 0.1085, 0.7656], ["Ga", 0.3392, 0.978, 0.7451], ["Ga", 0.5177, 0.3222, 0.6323], ["N", 0.7916, 0.5173, 0.9115], ["O", 0.5664, 0.7458, 0.912], ["Al", 0.7074, 0.2188, 0.747], ["N", 0.0199, 0.5086, 0.959], ["Al", 0.7748, 0.8767, 0.6909], ["O", 0.4572, 0.6494, 0.8583], ["Ga", 0.688, 0.3553, 0.8925], ["O", 0.6128, 0.3622, 0.7933], ["O", 0.8901, 0.6999, 0.7213], ["O", 0.3527, 0.2491, 0.9125], ["Ga", 0.2625, 0.6998, 0.7883], ["O", 0.6422, 0.6122, 0.7616], ["O", 0.6441, 0.8167, 0.7181], ["O", 0.9675, 0.8605, 0.9154], ["Al", 0.1805, 0.6553, 0.6336], ["Ga", 0.354, 0.3315, 0.9449], ["Al", 0.6089, 0.5232, 0.7928], ["Ga", 0.6639, 0.1777, 0.9475], ["Ga", 0.2999, 0.7029, 0.705], ["O", 0.2071, 0.1744, 0.7148], ["O", 0.5114, 0.5011, 0.6168], ["N", 0.6721, 0.1941, 0.9095], ["O", 0.0443, 0.7031, 0.8797], ["O", 0.7466, 0.5943, 0.8171], ["O", 0.2966, 0.8334, 0.861], ["O", 0.487, 0.0325, 0.9616], ["O", 0.6975, 0.9662, 0.6723], ["N", 0.6241, 0.358, 0.8572], ["O", 0.6878, 0.3543, 0.6173], ["Ga", 0.0183, 0.8347, 0.6337], ["O", 0.8669, 0.2802, 0.7674], ["O", 0.0201, 0.8297, 0.8289], ["Ga", 0.9507, 0.4644, 0.7774], ["N", 0.2443, 0.6018, 0.9066], ["Ga", 0.4308, 0.289, 0.8518], ["N", 0.5337, 0.0834, 0.7622], ["O", 0.5569, 0.9997, 0.6203], ["N", 0.4531, 0.7864, 0.7956], ["O", 0.9337, 0.004, 0.7057], ["O", 0.056, 0.8603, 0.6717], ["Al", 0.7557, 0.9928, 0.837], ["O", 0.852, 0.1545, 0.6214], ["N", 0.6162, 0.958, 0.8637], ["Ga", 0.8469, 0.4998, 0.6351], ["Ga", 0.6082, 0.962, 0.707], ["Ga", 0.2861, 0.514, 0.8771], ["O", 0.7037, 0.8196, 0.8248], ["O", 0.2173, 0.6416, 0.6695], ["O", 0.1454, 0.5161, 0.7729], ["O", 0.2251, 0.8031, 0.7633], ["O", 0.517, 0.6336, 0.6586], ["Ga", 0.1173, 0.7567, 0.8436], ["O", 0.2751, 0.9526, 0.9139], ["O", 0.0853, 0.3197, 0.722], ["Ga", 0.7403, 0.5384, 0.737], ["N", 0.8939, 0.526, 0.6725], ["Al", 0.2669, 0.0926, 0.8944], ["O", 0.3547, 0.2378, 0.8158], ["N", 0.4999, 0.5005, 0.9586], ["O", 0.4895, 0.0618, 0.8175], ["Ga", 0.6774, 0.6805, 0.6367], ["O", 0.3201, 0.6419, 0.6184], ["Ga", 0.5136, 0.6671, 0.9454], ["Al", 0.6082, 0.7696, 0.8781], ["Al", 0.1578, 0.2789, 0.6897], ["O", 0.8949, 0.4202, 0.8164], ["O", 0.1157, 0.6062, 0.7188], ["Al", 0.5496, 0.6485, 0.7341], ["O", 0.7801, 0.7486, 0.6715], ["O", 0.6987, 0.8457, 0.6194], ["O", 0.9236, 0.5991, 0.7641], ["Ga", 0.1815, 0.5244, 0.9428], ["Ga", 0.5615, 0.982, 0.7912], ["N", 0.0115, 0.4918, 0.6213], ["Ga", 0.9014, 0.6871, 0.6837], ["Ga", 0.0332, 0.497, 0.6854], ["N", 0.1833, 0.3346, 0.6211], ["O", 0.2787, 0.3579, 0.7646], ["O", 0.4211, 0.8907, 0.7118], ["O", 0.1635, 0.8765, 0.9638], ["Ga", 0.835, 0.762, 0.8356], ["O", 0.1575, 0.7947, 0.62], ["O", 0.7089, 0.3642, 0.7347], ["Ga", 0.5039, 0.4855, 0.6812], ["Ga", 0.8621, 0.509, 0.9455], ["Al", 0.3237, 0.0112, 0.9488], ["O", 0.2983, 0.3503, 0.861], ["O", 0.6652, 0.8275, 0.9637], ["Ga", 0.8136, 0.9837, 0.9481], ["Al", 0.1069, 0.0077, 0.6965], ["Ga", 0.4565, 0.1763, 0.7912], ["O", 0.0436, 0.9969, 0.6174], ["O", 0.314, 0.4121, 0.6751], ["Al", 0.2091, 0.45, 0.7456], ["N", 0.0938, 0.2883, 0.8167], ["O", 0.0332, 0.3356, 0.6725], ["Al", 0.9345, 0.1346, 0.7293], ["Al", 0.1012, 0.2246, 0.8564], ["O", 0.8765, 0.6774, 0.9633], ["O", 0.9661, 0.9774, 0.9639], ["O", 0.1127, 0.0881, 0.8803], ["Ga", 0.7158, 0.0742, 0.8931], ["O", 0.4592, 0.5186, 0.8077], ["Ga", 0.0124, 0.324, 0.6338], ["N", 0.9939, 0.099, 0.7617], ["O", 0.7576, 0.1158, 0.7244], ["Ga", 0.0617, 0.4364, 0.8307], ["O", 0.1933, 0.3572, 0.9574], ["O", 0.3637, 0.5996, 0.7296], ["O", 0.8366, 0.0232, 0.9106], ["O", 0.1247, 0.1311, 0.6682], ["O", 0.1552, 0.6322, 0.8225], ["N", 0.3533, 0.1762, 0.6203], ["O", 0.5843, 0.5366, 0.7146], ["Ga", 0.1835, 0.1628, 0.7529], ["Ga", 0.2821, 0.3496, 0.8035], ["O", 0.5874, 0.4031, 0.6646], ["Ga", 0.9424, 0.1782, 0.7892], ["O", 0.0925, 0.3878, 0.8659], ["Al", 0.696, 0.9948, 0.6349], ["Ga", 0.3528, 0.5052, 0.6373], ["O", 0.3496, 0.6658, 0.9615], ["Ga", 0.1912, 0.169, 0.6329], ["Ga", 0.0613, 0.7295, 0.739], ["Ga", 0.2219, 0.7554, 0.8963], ["Ga", 0.7307, 0.4186, 0.8259], ["Ga", 0.5055, 0.6964, 0.8207], ["Al", 0.9317, 0.9647, 0.8876], ["O", 0.7569, 0.072, 0.8055], ["O", 0.9124, 0.077, 0.8568], ["O", 0.7906, 0.127, 0.963], ["N", 0.8417, 0.67, 0.622], ["O", 0.3769, 0.1091, 0.8665], ["O", 0.1698, 0.9162, 0.7226], ["Al", 0.9978, 0.845, 0.9503], ["O", 0.7052, 0.3454, 0.9636], ["Ga", 0.4583, 0.0007, 0.8539]]}, "structure_after_r2scan": {"lattice_angstrom": [[9.567, 5.524, 0.0], [-9.567, 5.524, 0.0], [0.0, 0.0, 48.313]], "sites_fractional": [["Ga", 0.0019, 0.497, 0.5811], ["Ga", 0.169, 0.8296, 0.5808], ["Ga", 0.0041, 0.9986, 0.5792], ["Ga", 0.1704, 0.3323, 0.5811], ["Ga", 0.3352, 0.6636, 0.5799], ["Ga", 0.3359, 0.1643, 0.582], ["Ga", 0.5013, 0.4966, 0.5783], ["Ga", 0.6688, 0.8326, 0.5805], ["Ga", 0.5049, 0.9987, 0.5837], ["Ga", 0.6709, 0.3332, 0.5791], ["Ga", 0.8338, 0.6655, 0.5815], ["Ga", 0.8339, 0.1633, 0.5814], ["N", 0.1684, 0.664, 0.5673], ["N", 0.3369, 0.9963, 0.5689], ["N", 0.1698, 0.1661, 0.567], ["N", 0.3346, 0.4979, 0.5667], ["N", 0.5015, 0.8311, 0.5679], ["N", 0.5026, 0.3303, 0.5666], ["N", 0.669, 0.6667, 0.5673], ["N", 0.8359, 0.9988, 0.5676], ["N", 0.6695, 0.1651, 0.5678], ["N", 0.8377, 0.5015, 0.5673], ["N", 0.0024, 0.8301, 0.5675], ["N", 0.0007, 0.3295, 0.5679], ["Ga", 0.1666, 0.6664, 0.527], ["Ga", 0.3344, 0.9997, 0.528], ["Ga", 0.1677, 0.1672, 0.5271], ["Ga", 0.3329, 0.4996, 0.5267], ["Ga", 0.5001, 0.8335, 0.5274], ["Ga", 0.4999, 0.3323, 0.5267], ["Ga", 0.6675, 0.6672, 0.5269], ["Ga", 0.8337, 0.0003, 0.5271], ["Ga", 0.6668, 0.1659, 0.5274], ["Ga", 0.8342, 0.5007, 0.5271], ["Ga", 0.0003, 0.8325, 0.5271], ["Ga", 0.9999, 0.3326, 0.5274], ["N", 0.0, 0.5, 0.5137], ["N", 0.1667, 0.8333, 0.5137], ["N", 0.0, 0.0, 0.5137], ["N", 0.1667, 0.3333, 0.5137], ["N", 0.3333, 0.6667, 0.5137], ["N", 0.3333, 0.1667, 0.5137], ["N", 0.5, 0.5, 0.5137], ["N", 0.6667, 0.8333, 0.5137], ["N", 0.5, 0.0, 0.5137], ["N", 0.6667, 0.3333, 0.5137], ["N", 0.8333, 0.6667, 0.5137], ["N", 0.8333, 0.1667, 0.5137], ["Ga", 0.0, 0.5, 0.4732], ["Ga", 0.1667, 0.8333, 0.4732], ["Ga", 0.0, 0.0, 0.4732], ["Ga", 0.1667, 0.3333, 0.4732], ["Ga", 0.3333, 0.6667, 0.4732], ["Ga", 0.3333, 0.1667, 0.4732], ["Ga", 0.5, 0.5, 0.4732], ["Ga", 0.6667, 0.8333, 0.4732], ["Ga", 0.5, 0.0, 0.4732], ["Ga", 0.6667, 0.3333, 0.4732], ["Ga", 0.8333, 0.6667, 0.4732], ["Ga", 0.8333, 0.1667, 0.4732], ["N", 0.1667, 0.6667, 0.46], ["N", 0.3333, 1.0, 0.46], ["N", 0.1667, 0.1667, 0.46], ["N", 0.3333, 0.5, 0.46], ["N", 0.5, 0.8333, 0.46], ["N", 0.5, 0.3333, 0.46], ["N", 0.6667, 0.6667, 0.46], ["N", 0.8333, 1.0, 0.46], ["N", 0.6667, 0.1667, 0.46], ["N", 0.8333, 0.5, 0.46], ["N", 0.0, 0.8333, 0.46], ["N", 1.0, 0.3333, 0.46], ["Ga", 0.1667, 0.6667, 0.4195], ["Ga", 0.3333, 1.0, 0.4195], ["Ga", 0.1667, 0.1667, 0.4195], ["Ga", 0.3333, 0.5, 0.4195], ["Ga", 0.5, 0.8333, 0.4195], ["Ga", 0.5, 0.3333, 0.4195], ["Ga", 0.6667, 0.6667, 0.4195], ["Ga", 0.8333, 1.0, 0.4195], ["Ga", 0.6667, 0.1667, 0.4195], ["Ga", 0.8333, 0.5, 0.4195], ["Ga", 0.0, 0.8333, 0.4195], ["Ga", 1.0, 0.3333, 0.4195], ["N", 0.0, 0.5, 0.4062], ["N", 0.1667, 0.8333, 0.4062], ["N", 0.0, 0.0, 0.4062], ["N", 0.1667, 0.3333, 0.4062], ["N", 0.3333, 0.6667, 0.4062], ["N", 0.3333, 0.1667, 0.4062], ["N", 0.5, 0.5, 0.4062], ["N", 0.6667, 0.8333, 0.4062], ["N", 0.5, 0.0, 0.4062], ["N", 0.6667, 0.3333, 0.4062], ["N", 0.8333, 0.6667, 0.4062], ["N", 0.8333, 0.1667, 0.4062], ["Ga", 0.0, 0.5, 0.3657], ["Ga", 0.1667, 0.8333, 0.3657], ["Ga", 0.0, 0.0, 0.3657], ["Ga", 0.1667, 0.3333, 0.3657], ["Ga", 0.3333, 0.6667, 0.3657], ["Ga", 0.3333, 0.1667, 0.3657], ["Ga", 0.5, 0.5, 0.3657], ["Ga", 0.6667, 0.8333, 0.3657], ["Ga", 0.5, 0.0, 0.3657], ["Ga", 0.6667, 0.3333, 0.3657], ["Ga", 0.8333, 0.6667, 0.3657], ["Ga", 0.8333, 0.1667, 0.3657], ["N", 0.1667, 0.6667, 0.3525], ["N", 0.3333, 1.0, 0.3525], ["N", 0.1667, 0.1667, 0.3525], ["N", 0.3333, 0.5, 0.3525], ["N", 0.5, 0.8333, 0.3525], ["N", 0.5, 0.3333, 0.3525], ["N", 0.6667, 0.6667, 0.3525], ["N", 0.8333, 1.0, 0.3525], ["N", 0.6667, 0.1667, 0.3525], ["N", 0.8333, 0.5, 0.3525], ["N", 0.0, 0.8333, 0.3525], ["N", 1.0, 0.3333, 0.3525], ["H", 0.3333, 1.0, 0.3314], ["H", 0.1667, 0.1667, 0.3314], ["H", 0.3333, 0.5, 0.3314], ["H", 0.5, 0.8333, 0.3314], ["H", 0.6667, 0.6667, 0.3314], ["H", 0.6667, 0.1667, 0.3314], ["H", 0.8333, 0.5, 0.3314], ["H", 0.0, 0.8333, 0.3314], ["H", 1.0, 0.3333, 0.3314], ["Ga", 0.0005, 0.503, 0.9973], ["Ga", 0.1616, 0.8349, 0.0015], ["Ga", 0.9963, 0.0043, 0.0022], ["Ga", 0.1674, 0.3402, 0.9967], ["Ga", 0.3327, 0.6682, 0.9997], ["Ga", 0.3315, 0.1695, 0.0015], ["Ga", 0.4977, 0.501, 0.997], ["Ga", 0.6636, 0.8327, 0.0019], ["Ga", 0.4958, 0.0029, 0.0002], ["Ga", 0.6675, 0.339, 0.0014], ["Ga", 0.8322, 0.668, 0.0011], ["Ga", 0.8285, 0.1683, 0.0009], ["N", 0.1663, 0.6701, 0.0128], ["N", 0.3301, 0.0012, 0.0138], ["N", 0.1642, 0.1723, 0.0125], ["N", 0.3315, 0.5013, 0.0131], ["N", 0.4977, 0.8374, 0.013], ["N", 0.4993, 0.3365, 0.0131], ["N", 0.6642, 0.6655, 0.0132], ["N", 0.8292, 0.0023, 0.0141], ["N", 0.6624, 0.1682, 0.0136], ["N", 0.8358, 0.5036, 0.0136], ["N", 0.9971, 0.8372, 0.0143], ["N", 0.9989, 0.3341, 0.0118], ["Ga", 0.1665, 0.6664, 0.0533], ["Ga", 0.3331, 0.0001, 0.0541], ["Ga", 0.1665, 0.1687, 0.0534], ["Ga", 0.3331, 0.4996, 0.053], ["Ga", 0.4989, 0.8336, 0.0537], ["Ga", 0.5003, 0.3349, 0.0535], ["Ga", 0.6657, 0.6652, 0.0536], ["Ga", 0.8326, 0.0004, 0.0543], ["Ga", 0.666, 0.1667, 0.0539], ["Ga", 0.8347, 0.5006, 0.0537], ["Ga", 0.9994, 0.8334, 0.0543], ["Ga", 0.0011, 0.3341, 0.0527], ["N", 0.0, 0.5, 0.067], ["N", 0.1667, 0.8333, 0.067], ["N", 0.0, 0.0, 0.067], ["N", 0.1667, 0.3333, 0.067], ["N", 0.3333, 0.6667, 0.067], ["N", 0.3333, 0.1667, 0.067], ["N", 0.5, 0.5, 0.067], ["N", 0.6667, 0.8333, 0.067], ["N", 0.5, 0.0, 0.067], ["N", 0.6667, 0.3333, 0.067], ["N", 0.8333, 0.6667, 0.067], ["N", 0.8333, 0.1667, 0.067], ["Ga", 0.0, 0.5, 0.1075], ["Ga", 0.1667, 0.8333, 0.1075], ["Ga", 0.0, 0.0, 0.1075], ["Ga", 0.1667, 0.3333, 0.1075], ["Ga", 0.3333, 0.6667, 0.1075], ["Ga", 0.3333, 0.1667, 0.1075], ["Ga", 0.5, 0.5, 0.1075], ["Ga", 0.6667, 0.8333, 0.1075], ["Ga", 0.5, 0.0, 0.1075], ["Ga", 0.6667, 0.3333, 0.1075], ["Ga", 0.8333, 0.6667, 0.1075], ["Ga", 0.8333, 0.1667, 0.1075], ["N", 0.1667, 0.6667, 0.1208], ["N", 0.3333, 1.0, 0.1208], ["N", 0.1667, 0.1667, 0.1208], ["N", 0.3333, 0.5, 0.1208], ["N", 0.5, 0.8333, 0.1208], ["N", 0.5, 0.3333, 0.1208], ["N", 0.6667, 0.6667, 0.1208], ["N", 0.8333, 1.0, 0.1208], ["N", 0.6667, 0.1667, 0.1208], ["N", 0.8333, 0.5, 0.1208], ["N", 0.0, 0.8333, 0.1208], ["N", 1.0, 0.3333, 0.1208], ["Ga", 0.1667, 0.6667, 0.1613], ["Ga", 0.3333, 1.0, 0.1613], ["Ga", 0.1667, 0.1667, 0.1613], ["Ga", 0.3333, 0.5, 0.1613], ["Ga", 0.5, 0.8333, 0.1613], ["Ga", 0.5, 0.3333, 0.1613], ["Ga", 0.6667, 0.6667, 0.1613], ["Ga", 0.8333, 1.0, 0.1613], ["Ga", 0.6667, 0.1667, 0.1613], ["Ga", 0.8333, 0.5, 0.1613], ["Ga", 0.0, 0.8333, 0.1613], ["Ga", 1.0, 0.3333, 0.1613], ["N", 0.0, 0.5, 0.1745], ["N", 0.1667, 0.8333, 0.1745], ["N", 0.0, 0.0, 0.1745], ["N", 0.1667, 0.3333, 0.1745], ["N", 0.3333, 0.6667, 0.1745], ["N", 0.3333, 0.1667, 0.1745], ["N", 0.5, 0.5, 0.1745], ["N", 0.6667, 0.8333, 0.1745], ["N", 0.5, 0.0, 0.1745], ["N", 0.6667, 0.3333, 0.1745], ["N", 0.8333, 0.6667, 0.1745], ["N", 0.8333, 0.1667, 0.1745], ["Ga", 0.0, 0.5, 0.215], ["Ga", 0.1667, 0.8333, 0.215], ["Ga", 0.0, 0.0, 0.215], ["Ga", 0.1667, 0.3333, 0.215], ["Ga", 0.3333, 0.6667, 0.215], ["Ga", 0.3333, 0.1667, 0.215], ["Ga", 0.5, 0.5, 0.215], ["Ga", 0.6667, 0.8333, 0.215], ["Ga", 0.5, 0.0, 0.215], ["Ga", 0.6667, 0.3333, 0.215], ["Ga", 0.8333, 0.6667, 0.215], ["Ga", 0.8333, 0.1667, 0.215], ["N", 0.1667, 0.6667, 0.2283], ["N", 0.3333, 1.0, 0.2283], ["N", 0.1667, 0.1667, 0.2283], ["N", 0.3333, 0.5, 0.2283], ["N", 0.5, 0.8333, 0.2283], ["N", 0.5, 0.3333, 0.2283], ["N", 0.6667, 0.6667, 0.2283], ["N", 0.8333, 1.0, 0.2283], ["N", 0.6667, 0.1667, 0.2283], ["N", 0.8333, 0.5, 0.2283], ["N", 0.0, 0.8333, 0.2283], ["N", 1.0, 0.3333, 0.2283], ["H", 0.3333, 1.0, 0.2494], ["H", 0.1667, 0.1667, 0.2494], ["H", 0.3333, 0.5, 0.2494], ["H", 0.5, 0.8333, 0.2494], ["H", 0.6667, 0.6667, 0.2494], ["H", 0.6667, 0.1667, 0.2494], ["H", 0.8333, 0.5, 0.2494], ["H", 0.0, 0.8333, 0.2494], ["H", 1.0, 0.3333, 0.2494], ["Ga", 0.8542, 0.6881, 0.8946], ["N", 0.7752, 0.7827, 0.8733], ["O", 0.3233, 0.1654, 0.9631], ["O", 0.2791, 0.1055, 0.7663], ["Ga", 0.3127, 0.9774, 0.7457], ["Ga", 0.5058, 0.3216, 0.6327], ["N", 0.777, 0.5163, 0.9114], ["O", 0.5495, 0.7437, 0.912], ["Al", 0.6808, 0.2172, 0.7469], ["N", 0.0109, 0.5107, 0.9586], ["Al", 0.7506, 0.872, 0.691], ["O", 0.4357, 0.6492, 0.8582], ["Ga", 0.6686, 0.3543, 0.8927], ["O", 0.5858, 0.3609, 0.7936], ["O", 0.8677, 0.6992, 0.7212], ["O", 0.3362, 0.2474, 0.9121], ["Ga", 0.2372, 0.6981, 0.7883], ["O", 0.6178, 0.6113, 0.762], ["O", 0.6191, 0.8131, 0.7181], ["O", 0.9533, 0.8604, 0.9152], ["Al", 0.1681, 0.6533, 0.6338], ["Ga", 0.3441, 0.3319, 0.9447], ["Al", 0.5826, 0.522, 0.7932], ["Ga", 0.6572, 0.1781, 0.947], ["Ga", 0.2784, 0.7006, 0.7054], ["O", 0.1802, 0.1729, 0.7155], ["O", 0.5021, 0.5002, 0.6168], ["N", 0.6627, 0.1959, 0.9089], ["O", 0.0262, 0.7039, 0.8797], ["O", 0.7203, 0.5921, 0.8175], ["O", 0.2766, 0.8321, 0.8605], ["O", 0.4795, 0.0331, 0.9611], ["O", 0.6747, 0.962, 0.6723], ["N", 0.5997, 0.3592, 0.858], ["O", 0.6763, 0.3551, 0.6175], ["Ga", 0.0058, 0.8335, 0.6339], ["O", 0.839, 0.278, 0.7677], ["O", 0.9978, 0.8276, 0.8283], ["Ga", 0.924, 0.4621, 0.7777], ["N", 0.2284, 0.6035, 0.9063], ["Ga", 0.4061, 0.288, 0.8523], ["N", 0.5066, 0.0826, 0.7622], ["O", 0.5433, 0.9983, 0.6199], ["N", 0.428, 0.7869, 0.7956], ["O", 0.909, 0.0026, 0.7055], ["O", 0.0363, 0.8601, 0.672], ["Al", 0.7319, 0.9913, 0.8369], ["O", 0.8391, 0.1523, 0.6213], ["N", 0.5943, 0.9559, 0.8639], ["Ga", 0.8371, 0.5014, 0.6346], ["Ga", 0.5842, 0.9592, 0.7069], ["Ga", 0.2652, 0.513, 0.8768], ["O", 0.6812, 0.819, 0.8247], ["O", 0.2006, 0.6375, 0.6697], ["O", 0.1187, 0.5146, 0.7727], ["O", 0.1996, 0.8019, 0.7636], ["O", 0.5003, 0.6285, 0.6585], ["Ga", 0.0966, 0.7571, 0.8435], ["O", 0.2596, 0.9527, 0.9135], ["O", 0.0592, 0.3189, 0.7221], ["Ga", 0.7186, 0.5391, 0.7376], ["N", 0.8782, 0.5273, 0.6721], ["Al", 0.2455, 0.0905, 0.8943], ["O", 0.3296, 0.2383, 0.8163], ["N", 0.4936, 0.5001, 0.9581], ["O", 0.4664, 0.0634, 0.8178], ["Ga", 0.6627, 0.6783, 0.6366], ["O", 0.307, 0.6394, 0.6184], ["Ga", 0.5045, 0.6667, 0.9455], ["Al", 0.5873, 0.7683, 0.878], ["Al", 0.136, 0.2777, 0.69], ["O", 0.8692, 0.4189, 0.8167], ["O", 0.0936, 0.6078, 0.7186], ["Al", 0.5254, 0.6454, 0.7345], ["O", 0.7601, 0.7464, 0.6715], ["O", 0.6855, 0.8444, 0.6194], ["O", 0.8977, 0.5968, 0.764], ["Ga", 0.1726, 0.5281, 0.9426], ["Ga", 0.5354, 0.9827, 0.7915], ["N", 0.0, 0.4904, 0.6211], ["Ga", 0.8816, 0.6858, 0.6837], ["Ga", 0.0145, 0.4954, 0.6855], ["N", 0.1709, 0.3328, 0.6211], ["O", 0.2503, 0.3541, 0.765], ["O", 0.3978, 0.8881, 0.7117], ["O", 0.1563, 0.8782, 0.9635], ["Ga", 0.813, 0.7609, 0.8354], ["O", 0.145, 0.7923, 0.6201], ["O", 0.6852, 0.364, 0.7347], ["Ga", 0.4828, 0.4805, 0.6818], ["Ga", 0.8518, 0.5092, 0.9452], ["Al", 0.3161, 0.0129, 0.9482], ["O", 0.274, 0.3503, 0.8615], ["O", 0.6584, 0.8259, 0.9635], ["Ga", 0.8051, 0.9829, 0.9481], ["Al", 0.0838, 0.0069, 0.6967], ["Ga", 0.4294, 0.1754, 0.7915], ["O", 0.0341, 0.996, 0.6172], ["O", 0.2936, 0.411, 0.6759], ["Al", 0.183, 0.4472, 0.746], ["N", 0.0672, 0.2862, 0.8169], ["O", 0.0143, 0.3338, 0.6723], ["Al", 0.9081, 0.133, 0.7292], ["Al", 0.0761, 0.2255, 0.8567], ["O", 0.869, 0.6788, 0.963], ["O", 0.9597, 0.9792, 0.9636], ["O", 0.0917, 0.0883, 0.88], ["Ga", 0.7051, 0.0756, 0.8922], ["O", 0.4326, 0.519, 0.8074], ["Ga", 0.9993, 0.322, 0.6338], ["N", 0.9658, 0.0966, 0.7619], ["O", 0.7313, 0.1137, 0.7244], ["Ga", 0.036, 0.4346, 0.831], ["O", 0.1861, 0.359, 0.9573], ["O", 0.3393, 0.5962, 0.7301], ["O", 0.8206, 0.021, 0.9108], ["O", 0.1068, 0.131, 0.6682], ["O", 0.131, 0.6298, 0.8225], ["N", 0.3414, 0.176, 0.6206], ["O", 0.5634, 0.5362, 0.7149], ["Ga", 0.1547, 0.1587, 0.7535], ["Ga", 0.2556, 0.3486, 0.8038], ["O", 0.5633, 0.3928, 0.6661], ["Ga", 0.915, 0.1763, 0.7893], ["O", 0.0689, 0.3885, 0.8662], ["Al", 0.681, 0.9929, 0.635], ["Ga", 0.3377, 0.5024, 0.6375], ["O", 0.3417, 0.6663, 0.9615], ["Ga", 0.1785, 0.1674, 0.6333], ["Ga", 0.0372, 0.7286, 0.7391], ["Ga", 0.2044, 0.7556, 0.8959], ["Ga", 0.7044, 0.4166, 0.8262], ["Ga", 0.4823, 0.6978, 0.8206], ["Al", 0.9128, 0.9627, 0.8876], ["O", 0.7304, 0.0701, 0.8057], ["O", 0.887, 0.0782, 0.8574], ["O", 0.7827, 0.1265, 0.9629], ["N", 0.8302, 0.6703, 0.6218], ["O", 0.3528, 0.1067, 0.866], ["O", 0.1456, 0.9163, 0.7228], ["Al", 0.9899, 0.846, 0.9499], ["O", 0.6985, 0.345, 0.9634], ["Ga", 0.4377, 0.0007, 0.8541]]}, "definitions": "The barrier for holes is the channel's valence edge less the insulator's, and that for electrons is the insulator's conduction edge less the channel's. By our own rule, the glass's valence edge passes over one filled level for every 20 anions, which in oxides usually puts it 0.2 to 0.7 eV under the highest, and with nitrogen can put it further. Its conduction edge passes over up to as many empty levels that are spread over fewer than ten atoms.", "run_times": ["r²SCAN and HSE06 on the channel's crystal (4 atoms): 11 s on 16 vCPUs (Intel Xeon).", "melt, quench and vibrations of the glass with PET-MAD, 6 runs (125 atoms): 2,813 to 3,602 s each on 4 vCPUs (AMD EPYC).", "r²SCAN relaxation of the glass in the DFT code, 6 runs (125 atoms): 126 to 528 s each on 16 vCPUs (AMD EPYC, Intel Xeon).", "levels of the glass in the DFT code, once with HSE06 and twice with dielectric-dependent PBE0, 6 runs (125 atoms): 304 to 1,065 s each on 16 vCPUs (AMD EPYC, Intel Xeon).", "melt and quench of the insulator on the channel with PET-MAD, 10 runs (311 atoms): 1,189 to 2,128 s each on 16 vCPUs (AMD EPYC).", "r²SCAN relaxation of the stack in the DFT code, 10 runs (401 atoms): 389 to 1,259 s each on 16 vCPUs (AMD EPYC, Intel Xeon)."]}